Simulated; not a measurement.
{"material": "amorphous Ti₀.₉Sc₀.₁O₁.₉₅ on monolayer MoTe₂", "family": "amorphous insulators on monolayer channels", "design": {"channel": "MoTe2", "host": "Ti", "guest": "Sc", "share": 0.1, "nitrogen": 0}, "what": "one periodic stack of amorphous Ti₀.₉Sc₀.₁O₁.₉₅ and monolayer MoTe₂, with two interfaces", "formula": "Mo12Sc4Ti40H8O90Te24", "method": "A stack is periodic, with one perfect trigonal prismatic sheet of 12 formula units between the two faces of a film of the insulator. The film was melted and quenched alone by the learned potential PET-MAD, with every mass set to 25 u, and four hydrogens on each face, which extra anions balance (two H₂O in an oxide). Restraints kept it within 21 Å, the anions apart, and each hydrogen on an anion near its face. That potential, with D3's dispersion, laid the sheet on the film and set the stack's height. Then r²SCAN+rVV10 relaxed its atoms for up to about eight steps at Γ, and r²SCAN at one other k-point lined up the sheet and the film's middle by the potentials at their atoms. The insulator's edges are medians over 6 cells of the glass alone, which PET-MAD quenched and r²SCAN relaxed. They are from PBE0 with 1/ε∞ of exact exchange, in one snapshot of PET-MAD's zero-point and 300 K vibrations. The sheet is cut from the 2H crystal, as r²SCAN+rVV10 relaxes that. Its edges are the free sheet's in HSE06, each moved as spin–orbit coupling moves r²SCAN's. The code is our DFT code, but for the crystal, the spin–orbit shifts and the glass's ε∞, which are VASP's.", "check_against_measurements": {"summary": "This method failed its check, against 20 barriers for holes by photoemission on MoS₂ and WS₂ of one or more layers. A change of insulator was 1.31 eV off (root mean square), where 0.5 was allowed and predicting no change gives 1.28. The values were 1.0 eV off, and the worst, one each of TiO₂ and ZnO, 2.5 eV. Three changes of channel on silica were 0.95 eV off, against 0.57. Six conduction edges by internal photoemission were from 0.4 eV too low to 1.4 eV too high. These figures are from before hydrogen was tethered to the anions in the melt. The channel's gap, which the barrier for electrons subtracts, is unchecked, as are the density, the permittivity and the bonds.", "properties": {}}, "caveats": ["The barriers rest on the dipoles of the film's faces, which the potential and the assumed amount of hydrogen set, and the standard errors leave that out. The potential feels no long-range field, and nothing keeps a film unpolarised. So a stack's barriers are for the film's middle, between faces whose own can differ by 2 eV. An insulator that is grown on a sheet may meet it quite differently, and its screening of the sheet's gap isn't included.", "A stack has a gap if r²SCAN gives it over 0.3 eV at its one k-point. The others are averaged in, and the mean is unsound if they are the majority.", "By our own rule, a cell is partly crystallised if its cations' strongest Bragg peak is over half a perfect crystal's. Glassy ones have 0.15 to 0.4 of it, and some lie between.", "The hybrid's gaps of these glasses can miss those of real films by about 2 eV either way. Silica's is 9.9 eV against a measured 8.9 (Afanas'ev and Stesmans, 2000).", "The quick quench leaves defects in some films, such as molecules of water, or silicon with under four anions."], "this_stack": {"electron_barrier_ev": -0.304, "hole_barrier_ev": 3.695, "r2scan_gap_at_one_k_point_ev": 0.497}, "mean_of_all_stacks": {"electron_barrier_ev": -0.042, "hole_barrier_ev": 3.437, "percent_with_a_gap": 100.0}, "partly_crystallised": false, "strongest_bragg_peak_of_the_cations": 0.233, "closest_pair_across_without_hydrogen": {"atoms": "Te–O", "angstrom": 3.07}, "hydrogens_on_no_anion": 0, "quench_ps": 14.7, "structure_from_learned_potential": {"lattice_angstrom": [[12.271, 0.0, 0.0], [-6.135, 10.627, 0.0], [0.0, 0.0, 22.373]], "sites_fractional": [["Mo", 0.1447, 0.6519, 0.0748], ["Te", 0.8114, 0.3188, 0.995], ["Te", 0.811, 0.3173, 0.1555], ["Mo", 0.3124, 0.9851, 0.0726], ["Te", 0.9773, 0.6499, 0.9947], ["Te", 0.9782, 0.6521, 0.1562], ["Mo", 0.1408, 0.1482, 0.0728], ["Te", 0.8108, 0.8175, 0.995], ["Te", 0.8115, 0.8183, 0.1553], ["Mo", 0.3112, 0.486, 0.0736], ["Te", 0.9749, 0.1498, 0.9933], ["Te", 0.9781, 0.1504, 0.1551], ["Mo", 0.4781, 0.8179, 0.0748], ["Te", 0.1447, 0.4852, 0.9936], ["Te", 0.1448, 0.4847, 0.1546], ["Mo", 0.4773, 0.3185, 0.0733], ["Te", 0.143, 0.9819, 0.993], ["Te", 0.1455, 0.9837, 0.1521], ["Mo", 0.6442, 0.6517, 0.0755], ["Te", 0.3079, 0.3168, 0.994], ["Te", 0.3078, 0.3161, 0.1514], ["Mo", 0.8106, 0.9847, 0.0747], ["Te", 0.4795, 0.6521, 0.9939], ["Te", 0.4767, 0.6504, 0.1554], ["Mo", 0.644, 0.1517, 0.0744], ["Te", 0.3119, 0.8166, 0.9935], ["Te", 0.3115, 0.8198, 0.1546], ["Mo", 0.8115, 0.4851, 0.076], ["Te", 0.4787, 0.1523, 0.9928], ["Te", 0.4764, 0.1523, 0.1537], ["Mo", 0.9768, 0.8161, 0.0744], ["Te", 0.6477, 0.4876, 0.9953], ["Te", 0.6421, 0.4837, 0.1556], ["Mo", 0.978, 0.3175, 0.0745], ["Te", 0.6439, 0.9843, 0.9944], ["Te", 0.6441, 0.9854, 0.1552], ["Sc", 0.4041, 0.5742, 0.6415], ["O", 0.6931, 0.3645, 0.5221], ["O", 0.8453, 0.2253, 0.5523], ["Ti", 0.0486, 0.16, 0.508], ["O", 0.108, 0.3285, 0.546], ["Ti", 0.5964, 0.6632, 0.4142], ["O", 0.6905, 0.7682, 0.7501], ["Ti", 0.8373, 0.336, 0.3699], ["O", 0.9713, 0.9026, 0.64], ["Ti", 0.0756, 0.0487, 0.6963], ["Ti", 0.3094, 0.0627, 0.7665], ["O", 0.0597, 0.7289, 0.3536], ["O", 0.3943, 0.1589, 0.5796], ["O", 0.8846, 0.0725, 0.4686], ["O", 0.5869, 0.9286, 0.7882], ["Ti", 0.3903, 0.4241, 0.3514], ["O", 0.2004, 0.9041, 0.8026], ["O", 0.0231, 0.4945, 0.5261], ["Ti", 0.8854, 0.914, 0.4454], ["Sc", 0.2633, 0.4148, 0.4702], ["O", 0.9742, 0.099, 0.5799], ["O", 0.3308, 0.8585, 0.3657], ["O", 0.2192, 0.1644, 0.7533], ["Ti", 0.0806, 0.3155, 0.3634], ["O", 0.4831, 0.7701, 0.5849], ["O", 0.3048, 0.3718, 0.645], ["O", 0.0979, 0.2626, 0.4356], ["O", 0.0716, 0.203, 0.6841], ["Ti", 0.7973, 0.575, 0.7398], ["Ti", 0.5666, 0.4387, 0.4879], ["O", 0.8057, 0.2762, 0.4488], ["O", 0.8236, 0.8343, 0.5265], ["O", 0.452, 0.1004, 0.2997], ["Ti", 0.5091, 0.4224, 0.7984], ["O", 0.9331, 0.961, 0.7387], ["O", 0.9079, 0.2343, 0.3447], ["O", 0.71, 0.5653, 0.5454], ["O", 0.1726, 0.9126, 0.5679], ["O", 0.4015, 0.4413, 0.7516], ["O", 0.269, 0.1339, 0.2656], ["O", 0.6034, 0.1046, 0.5211], ["O", 0.2554, 0.831, 0.6754], ["Ti", 0.1698, 0.5138, 0.5707], ["Ti", 0.1198, 0.5072, 0.714], ["O", 0.6779, 0.5422, 0.7955], ["O", 0.4643, 0.7221, 0.4101], ["O", 0.1818, 0.4204, 0.7503], ["O", 0.6593, 0.0146, 0.4162], ["Ti", 0.8489, 0.3761, 0.5382], ["Ti", 0.3712, 0.7988, 0.6383], ["O", 0.388, 0.945, 0.5873], ["O", 0.302, 0.982, 0.463], ["Ti", 0.8107, 0.831, 0.6916], ["O", 0.5406, 0.3879, 0.6657], ["O", 0.456, 0.3974, 0.8754], ["Ti", 0.1339, 0.0841, 0.3161], ["O", 0.3306, 0.2658, 0.3812], ["O", 0.7372, 0.8839, 0.6406], ["O", 0.6929, 0.58, 0.4369], ["O", 0.5545, 0.9388, 0.3193], ["O", 0.6933, 0.9714, 0.5434], ["O", 0.9603, 0.6969, 0.7513], ["O", 0.0564, 0.0103, 0.4934], ["Ti", 0.6669, 0.818, 0.5641], ["O", 0.2503, 0.2409, 0.5114], ["O", 0.1584, 0.7465, 0.4603], ["O", 0.4101, 0.096, 0.6948], ["O", 0.1154, 0.2242, 0.3113], ["O", 0.972, 0.9942, 0.3754], ["O", 0.5687, 0.71, 0.4997], ["O", 0.2478, 0.6001, 0.6478], ["O", 0.7689, 0.6463, 0.6736], ["O", 0.539, 0.5853, 0.346], ["Ti", 0.5593, 0.2656, 0.6989], ["Ti", 0.2827, 0.0014, 0.6302], ["O", 0.7404, 0.8238, 0.3999], ["O", 0.1555, 0.6508, 0.7535], ["O", 0.5828, 0.6417, 0.618], ["O", 0.829, 0.1787, 0.6607], ["Ti", 0.7548, 0.1122, 0.4827], ["O", 0.6994, 0.2062, 0.3299], ["Ti", 0.5552, 0.2125, 0.5426], ["Ti", 0.2829, 0.8657, 0.5198], ["Ti", 0.4072, 0.7037, 0.5052], ["O", 0.0317, 0.4542, 0.3896], ["Ti", 0.0774, 0.5696, 0.4502], ["O", 0.4864, 0.4094, 0.562], ["O", 0.8521, 0.4135, 0.6157], ["Sc", 0.6579, 0.0685, 0.6117], ["O", 0.4321, 0.038, 0.8004], ["Ti", 0.2427, 0.3218, 0.7225], ["O", 0.736, 0.4113, 0.7165], ["O", 0.9237, 0.7792, 0.4335], ["Ti", 0.713, 0.0606, 0.3352], ["O", 0.0078, 0.9659, 0.2689], ["Ti", 0.1345, 0.7888, 0.7439], ["O", 0.7853, 0.9784, 0.295], ["O", 0.258, 0.4469, 0.3726], ["O", 0.9497, 0.4101, 0.7344], ["O", 0.4416, 0.7155, 0.7036], ["Ti", 0.1962, 0.8615, 0.3935], ["Ti", 0.5396, 0.0262, 0.7481], ["Ti", 0.3226, 0.2626, 0.5867], ["O", 0.4865, 0.2651, 0.4725], ["O", 0.172, 0.96, 0.7035], ["Ti", 0.0031, 0.8903, 0.5625], ["O", 0.1937, 0.0099, 0.3737], ["Ti", 0.6343, 0.5316, 0.6173], ["O", 0.4222, 0.8561, 0.4795], ["O", 0.9086, 0.5628, 0.4547], ["Ti", 0.849, 0.6557, 0.492], ["Ti", 0.8649, 0.8919, 0.3154], ["Ti", 0.4796, 0.8719, 0.3942], ["O", 0.8348, 0.724, 0.3164], ["O", 0.7291, 0.882, 0.8706], ["O", 0.2299, 0.5669, 0.4718], ["O", 0.4528, 0.4772, 0.4486], ["O", 0.3961, 0.3872, 0.2737], ["O", 0.834, 0.4788, 0.3435], ["O", 0.4749, 0.6598, 0.8308], ["O", 0.3329, 0.533, 0.5539], ["O", 0.6176, 0.2152, 0.6237], ["Ti", 0.546, 0.7667, 0.7679], ["Ti", 0.8909, 0.6446, 0.3651], ["Sc", 0.2998, 0.144, 0.4442], ["O", 0.9561, 0.7279, 0.5547], ["O", 0.4802, 0.2673, 0.7733], ["O", 0.6614, 0.1879, 0.7334], ["O", 0.2044, 0.1181, 0.6269], ["Ti", 0.8194, 0.3231, 0.6872], ["O", 0.2624, 0.7113, 0.5592], ["O", 0.0601, 0.409, 0.6359], ["O", 0.5247, 0.9509, 0.6723], ["Ti", 0.9849, 0.2326, 0.6211], ["H", 0.4416, 0.0175, 0.3045], ["H", 0.5409, 0.1572, 0.3087], ["H", 0.3505, 0.2952, 0.2679], ["H", 0.3383, 0.1196, 0.279], ["H", 0.7787, 0.869, 0.841], ["H", 0.5065, 0.3818, 0.9035], ["H", 0.702, 0.934, 0.8501], ["H", 0.5282, 0.6866, 0.8658]]}, "structure_after_r2scan": {"lattice_angstrom": [[12.271, 0.0, 0.0], [-6.135, 10.627, 0.0], [0.0, 0.0, 22.373]], "sites_fractional": [["Mo", 0.1122, 0.6087, 0.0695], ["Te", 0.7814, 0.2774, 0.9896], ["Te", 0.7815, 0.2757, 0.1497], ["Mo", 0.2823, 0.9446, 0.068], ["Te", 0.9472, 0.6094, 0.989], ["Te", 0.9484, 0.6096, 0.1517], ["Mo", 0.1086, 0.1047, 0.0687], ["Te", 0.7814, 0.7759, 0.9915], ["Te", 0.7814, 0.7784, 0.1504], ["Mo", 0.2805, 0.4458, 0.0684], ["Te", 0.9452, 0.1084, 0.988], ["Te", 0.9472, 0.1106, 0.1504], ["Mo", 0.4484, 0.7761, 0.0692], ["Te", 0.1135, 0.4438, 0.9882], ["Te", 0.1142, 0.4431, 0.1499], ["Mo", 0.4467, 0.2751, 0.0695], ["Te", 0.1125, 0.9403, 0.9882], ["Te", 0.1167, 0.9425, 0.1492], ["Mo", 0.6124, 0.6093, 0.0709], ["Te", 0.2769, 0.2736, 0.9899], ["Te", 0.2757, 0.2749, 0.1466], ["Mo", 0.7806, 0.9455, 0.0698], ["Te", 0.4493, 0.6106, 0.9888], ["Te", 0.4457, 0.6096, 0.1508], ["Mo", 0.6126, 0.11, 0.0691], ["Te", 0.2806, 0.7754, 0.9889], ["Te", 0.2812, 0.7773, 0.1489], ["Mo", 0.7829, 0.4446, 0.0705], ["Te", 0.4478, 0.1112, 0.9876], ["Te", 0.4467, 0.1094, 0.1497], ["Mo", 0.9489, 0.7748, 0.0704], ["Te", 0.616, 0.444, 0.9914], ["Te", 0.6134, 0.4418, 0.1508], ["Mo", 0.9488, 0.2761, 0.0689], ["Te", 0.6137, 0.9442, 0.9892], ["Te", 0.6132, 0.9441, 0.1501], ["Sc", 0.4148, 0.5755, 0.6569], ["O", 0.7009, 0.379, 0.5249], ["O", 0.8706, 0.2434, 0.548], ["Ti", 0.0585, 0.1657, 0.508], ["O", 0.1228, 0.3323, 0.5497], ["Ti", 0.5988, 0.6653, 0.4138], ["O", 0.7022, 0.7845, 0.7484], ["Ti", 0.8461, 0.3521, 0.3732], ["O", 0.9801, 0.9122, 0.6394], ["Ti", 0.0827, 0.0581, 0.6932], ["Ti", 0.3048, 0.0681, 0.7691], ["O", 0.0705, 0.7493, 0.3503], ["O", 0.404, 0.1674, 0.581], ["O", 0.8928, 0.0763, 0.4678], ["O", 0.5813, 0.9427, 0.7916], ["Ti", 0.3931, 0.4312, 0.348], ["O", 0.2081, 0.9084, 0.8034], ["O", 0.0465, 0.4988, 0.5299], ["Ti", 0.8892, 0.9186, 0.4452], ["Sc", 0.2738, 0.4216, 0.4699], ["O", 0.9812, 0.1062, 0.5802], ["O", 0.3365, 0.8623, 0.3694], ["O", 0.2282, 0.1765, 0.7542], ["Ti", 0.0864, 0.3233, 0.3645], ["O", 0.4985, 0.7943, 0.5867], ["O", 0.305, 0.3718, 0.6433], ["O", 0.1025, 0.2736, 0.4386], ["O", 0.0807, 0.2124, 0.6835], ["Ti", 0.8062, 0.5912, 0.7396], ["Ti", 0.5735, 0.4449, 0.4877], ["O", 0.8096, 0.2876, 0.451], ["O", 0.8321, 0.8484, 0.5277], ["O", 0.4551, 0.1211, 0.3228], ["Ti", 0.5162, 0.4759, 0.798], ["O", 0.9423, 0.9732, 0.7376], ["O", 0.9137, 0.2471, 0.3482], ["O", 0.7131, 0.5805, 0.5446], ["O", 0.1796, 0.9159, 0.5717], ["O", 0.4148, 0.4721, 0.7359], ["O", 0.2748, 0.1367, 0.2676], ["O", 0.6177, 0.1189, 0.5237], ["O", 0.2714, 0.8469, 0.6787], ["Ti", 0.1918, 0.5306, 0.577], ["Ti", 0.1246, 0.5114, 0.7171], ["O", 0.6901, 0.5689, 0.7951], ["O", 0.4799, 0.7357, 0.4105], ["O", 0.1849, 0.423, 0.7545], ["O", 0.6691, 0.0275, 0.4177], ["Ti", 0.8644, 0.3951, 0.5322], ["Ti", 0.3897, 0.8099, 0.6439], ["O", 0.3977, 0.9554, 0.5891], ["O", 0.3065, 0.9869, 0.4663], ["Ti", 0.8223, 0.8434, 0.6905], ["O", 0.5478, 0.3951, 0.6609], ["O", 0.4413, 0.4172, 0.8694], ["Ti", 0.1395, 0.0883, 0.3163], ["O", 0.3375, 0.2796, 0.3834], ["O", 0.7475, 0.8977, 0.6411], ["O", 0.6991, 0.582, 0.4364], ["O", 0.5597, 0.9561, 0.3217], ["O", 0.7081, 0.987, 0.5442], ["O", 0.9695, 0.7132, 0.7481], ["O", 0.0635, 0.0131, 0.4936], ["Ti", 0.6788, 0.8313, 0.565], ["O", 0.2581, 0.2445, 0.5098], ["O", 0.1616, 0.7514, 0.4621], ["O", 0.4163, 0.1158, 0.699], ["O", 0.1185, 0.2275, 0.3156], ["O", 0.9787, 0.9944, 0.3759], ["O", 0.5787, 0.7213, 0.5028], ["O", 0.2676, 0.614, 0.6555], ["O", 0.7763, 0.6591, 0.6724], ["O", 0.5455, 0.5906, 0.3452], ["Ti", 0.5651, 0.2874, 0.7088], ["Ti", 0.2946, 0.012, 0.6318], ["O", 0.7463, 0.8279, 0.4016], ["O", 0.1608, 0.6576, 0.7549], ["O", 0.5855, 0.6504, 0.6209], ["O", 0.8367, 0.1931, 0.6573], ["Ti", 0.7671, 0.1227, 0.4848], ["O", 0.7076, 0.2251, 0.3339], ["Ti", 0.5694, 0.2258, 0.5478], ["Ti", 0.2906, 0.8722, 0.5228], ["Ti", 0.4208, 0.7149, 0.5087], ["O", 0.0417, 0.4659, 0.3935], ["Ti", 0.0971, 0.5772, 0.455], ["O", 0.4904, 0.4181, 0.5607], ["O", 0.8648, 0.4234, 0.6121], ["Sc", 0.6641, 0.0769, 0.6135], ["O", 0.44, 0.0692, 0.8034], ["Ti", 0.2437, 0.3265, 0.7213], ["O", 0.7462, 0.4302, 0.7144], ["O", 0.9263, 0.7726, 0.4333], ["Ti", 0.7194, 0.0778, 0.3366], ["O", 0.0119, 0.9783, 0.2678], ["Ti", 0.1441, 0.7963, 0.7434], ["O", 0.7916, 0.9945, 0.2985], ["O", 0.263, 0.4553, 0.3739], ["O", 0.9539, 0.4201, 0.7315], ["O", 0.4655, 0.7395, 0.7085], ["Ti", 0.2035, 0.8699, 0.3952], ["Ti", 0.5427, 0.0459, 0.7514], ["Ti", 0.3304, 0.2704, 0.5859], ["O", 0.4972, 0.2738, 0.473], ["O", 0.1786, 0.9695, 0.7048], ["Ti", 0.0114, 0.8964, 0.5616], ["O", 0.203, 0.0192, 0.3756], ["Ti", 0.6403, 0.5427, 0.6168], ["O", 0.4286, 0.8625, 0.4818], ["O", 0.9135, 0.5459, 0.4703], ["Ti", 0.8534, 0.6492, 0.4917], ["Ti", 0.8706, 0.9057, 0.313], ["Ti", 0.4893, 0.8834, 0.3956], ["O", 0.8377, 0.7366, 0.312], ["O", 0.6944, 0.8623, 0.8579], ["O", 0.2519, 0.5811, 0.4728], ["O", 0.462, 0.4911, 0.4493], ["O", 0.3918, 0.3922, 0.271], ["O", 0.8458, 0.4978, 0.3495], ["O", 0.4974, 0.64, 0.8226], ["O", 0.3475, 0.5464, 0.5601], ["O", 0.6327, 0.2271, 0.6253], ["Ti", 0.5674, 0.788, 0.7755], ["Ti", 0.9013, 0.6669, 0.3596], ["Sc", 0.3153, 0.1535, 0.443], ["O", 0.96, 0.7341, 0.5538], ["O", 0.5036, 0.3187, 0.775], ["O", 0.6682, 0.2055, 0.7362], ["O", 0.2115, 0.1228, 0.6258], ["Ti", 0.822, 0.3341, 0.6831], ["O", 0.2709, 0.7182, 0.564], ["O", 0.0797, 0.4227, 0.6387], ["O", 0.5338, 0.9691, 0.6761], ["Ti", 0.9945, 0.2469, 0.6155], ["H", 0.4514, 0.0427, 0.3123], ["H", 0.5452, 0.1819, 0.3225], ["H", 0.3509, 0.3011, 0.2632], ["H", 0.3475, 0.1309, 0.2838], ["H", 0.767, 0.8527, 0.8532], ["H", 0.4766, 0.3805, 0.8961], ["H", 0.7242, 0.9515, 0.8577], ["H", 0.4897, 0.6439, 0.8658]]}, "definitions": "The barrier for holes is the channel's valence edge less the insulator's, and that for electrons is the insulator's conduction edge less the channel's. By our own rule, the glass's valence edge passes over one filled level for every 20 anions, which in oxides usually puts it 0.2 to 0.7 eV under the highest, and with nitrogen can put it further. Its conduction edge passes over up to as many empty levels that are spread over fewer than ten atoms.", "run_times": ["r²SCAN and HSE06 on the channel in our DFT code, 2 runs (3 to 12 atoms): 17 to 235 s each on 16 vCPUs (AMD EPYC, Intel Xeon).", "melt, quench and vibrations of the glass with PET-MAD, 6 runs (106 atoms): 1,578 to 1,669 s each on 4 vCPUs (AMD EPYC).", "r²SCAN relaxation of the glass in our DFT code, 6 runs (106 atoms): 140 to 824 s each on 16 vCPUs (AMD EPYC, Intel Xeon).", "levels of the glass in our DFT code, once with HSE06 and twice with dielectric-dependent PBE0, 6 runs (106 atoms): 296 to 1,146 s each on 16 vCPUs (AMD EPYC, Intel Xeon).", "melt and quench of the film with PET-MAD, 16 runs (142 atoms): 2,357 to 2,629 s each on 4 vCPUs (AMD EPYC).", "relaxation of the sheet on the film with PET-MAD and D3, 16 runs (178 atoms): 310 to 706 s each on 4 vCPUs (AMD EPYC, Intel Xeon).", "r²SCAN+rVV10 relaxation of the stack in our DFT code, 16 runs (178 atoms): 113 to 426 s each on 16 vCPUs (AMD EPYC, Intel Xeon)."]}